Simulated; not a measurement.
{"formula": "BaCdSn2F8", "space_group": "P2/m", "property": "orbital make-up of the electronic states", "method": {"name": "r²SCAN+rVV10, with Löwdin's projections of the states", "program": "our DFT code", "known_error": "In our tests on 61 crystals, our DFT code and VASP agreed within 0.05 eV on a centre and 1 point on a share nine times in ten, but another choice of orbitals often changes a share by 10 to 60% of itself, and typically moves a centre by 0.1 eV, or by 0.3 for an early metal's d and 0.7 for a metal's p."}, "notes": ["Our DFT code projects the states on free atoms' orbitals, made orthogonal by Löwdin's method, and our own script averages over energy, so counts and shares are approximate.", "A shell's centre is the mean energy of the middle 80% of its filled states, over all its element's atoms, and its marks are the means around their 10% and 90% points. Its count includes its share of the bonds, so a formally empty shell has one too.", "What a shell has below the lowest energy that is counted, as in the 2s bands of N, O and F, is left out, so its count can be short.", "In our tests against measurement (in arXiv:1505.05245 and arXiv:2007.11150), r²SCAN put the d states of Zn and Cd 1.6 to 3.2 eV too high.", "Energies are from the valence-band top, and states are counted down to −12 eV, or −17 for Ba 5p, Cd 4d and Sn 5s. A shell may have gaps between its marks, so its centre is a mean and needn't be a level. Weight in a distant band can pull a mark far out, and the centre too.", "The shares of the highest filled and the lowest empty state are means over any states that are degenerate with them. Those within 0.3 eV can differ, since a flatter band nearby can outweigh that state.", "The rest of the states lies in shells that aren't named, such as most elements' outer s, or in no orbital, as between the atoms. Most metals' empty p shells aren't projected on, so their neighbours' counts and shares take in part of that weight.", "The empty d shell of Ba is projected on for the shares, and not for the counts.", "The d shell of Ba is wide enough to take in part of the neighbours' states, so its weight in the filled states can be too high.", "These states are calculated without spin–orbit coupling, which would split Ba 5p and Sn 5p.", "The remaining notes are on the crystal's structure and ground state.", "The gap of a halide in r²SCAN+rVV10 is typically 25 to 35% too narrow, by our tests."], "caution": "The crystal's structure or ground state is in some doubt; see the notes after the results.", "values": {"filled_shells": {"Ba 5p": {"electrons_per_atom": 5.9, "centre_eV": -11.2, "lower_mark_eV": -11.3, "upper_mark_eV": -9.7}, "Cd 4d": {"electrons_per_atom": 9.9, "centre_eV": -7.21, "lower_mark_eV": -7.6, "upper_mark_eV": -5.3}, "Sn 5s": {"electrons_per_atom": 1.7, "centre_eV": -3.57, "lower_mark_eV": -7.7, "upper_mark_eV": -0.2}, "Sn 5p": {"electrons_per_atom": 0.9, "centre_eV": -3.96, "lower_mark_eV": -6.0, "upper_mark_eV": -0.8}, "F 2p": {"electrons_per_atom": 5.7, "centre_eV": -4.12, "lower_mark_eV": -6.2, "upper_mark_eV": -2.8}}, "shares_within_0.3_eV_of_the_valence_band_top_percent": {"Sn 5s": 54, "F 2p": 32, "Sn 5p": 11, "Ba 5d": 1, "the rest": 2}, "shares_within_0.3_eV_of_the_conduction_band_bottom_percent": {"Sn 5p": 61, "F 2p": 11, "Sn 5s": 3, "Ba 5d": 2, "the rest": 22}, "shares_of_the_highest_filled_state_percent": {"Sn 5s": 58, "F 2p": 31, "Sn 5p": 10, "the rest": 1}, "shares_of_the_lowest_empty_state_percent": {"Sn 5p": 66, "F 2p": 10, "Ba 5d": 4, "Sn 5s": 2, "the rest": 18}}, "structure": {"cell": {"a": 6.123, "b": 4.236, "c": 7.585, "beta": 89.44}, "sites": [["Ba", "1a", 0, 0, 0], ["Cd", "1c", 0, 0, 0.5], ["Sn", "2n", 0.446, 0.5, 0.7267], ["F", "2m", 0.223, 0, 0.2873], ["F", "2m", 0.3109, 0, 0.7451], ["F", "2n", 0.1177, 0.5, 0.6372], ["F", "2n", 0.2766, 0.5, 0.9746]], "relaxed_in": "r²SCAN+rVV10", "starting_structure": "a calculated one from the Alexandria database"}, "ground_state": {"method": "r²SCAN+rVV10", "program": "our DFT code", "energy_above_hull_meV_per_atom": 74, "magnetic_order": "none"}, "notes_on_the_results": {"notes": ["The highest energy at which Ba 5p holds most of the states is −11.06 eV, and the next band begins 3.00 eV above that.", "The remaining notes are on the crystal's structure and ground state.", "The crystal's relaxation moved far from the starting structure."]}, "run_times": {"this_property": ["Our DFT code, r²SCAN+rVV10 single point with density of states, 2 runs (12 atoms, 96 k-points, 936-point k-mesh for the density of states): 12 to 33 s each on 16 vCPUs.", "Of these, the runs added for the analysis of the shells (methods run: r²SCAN+rVV10) used 3.2 vCPU-minutes.", "Of these, the runs added for the analysis of the band edges (methods run: r²SCAN+rVV10) used 8.8 vCPU-minutes.", "A calculation may also rest on runs that weren't added for it."]}}